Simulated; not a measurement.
{"formula": "ScAgSn", "space_group": "P-62m", "property": "Seebeck coefficient against doping and temperature", "of": {"carriers": "electrons"}, "method": {"name": "Boltzmann equation at a constant relaxation time, on HSE06's bands with spin–orbit coupling, as our own script fitted them to its levels and r²SCAN's", "program": "The DFT code and BoltzTraP2 26.3.1", "known_error": "In our tests on five undoped semimetals at 300 K, it had the wrong sign in two, and missed the measured coefficients by 8 to 79 μV/K, while it gave another, Fe₂VAl, a false gap of about 1 eV. In later tests with the DFT code on ScAs and WSi₂, whose bands overlap by over 1 eV, it had the right signs, and missed their small coefficients by up to 7 μV/K. Our only test on a doped crystal whose bands overlap by over 0.1 eV in r²SCAN was Cu₃SbSe₄, which is really a semiconductor, and there it missed measured coefficients by up to 370 μV/K."}, "notes": ["BoltzTraP2 interpolated the bands from 494 k-points that symmetry leaves distinct, and misses further points near the edges by about 2 meV.", "Each mass is that of one parabolic band with as many electrons and the same conductivity or Seebeck coefficient. Those are of the electrons alone, and count the undoped crystal's own among them.", "The values without an axis are for grains of all orientations side by side.", "While one sign of carrier conducts, the coefficient depends on how the relaxation time changes with energy, and not on its length. The second set of values has scattering in proportion to the density of states, which in doped crystals missed measurements by more, nearly always falling short, and sometimes had the wrong sign. Among undoped semimetals it had the measured sign in CoSi, NbP, NbAs, TaAs and ScAs, but on r²SCAN's bands not in Fe₂VAl.", "Doping only moves the Fermi level in the static crystal's bands, which is crude at 10²¹ per cm³. Phonon drag and polarons are left out, and whether the crystal can be so doped or so heated isn't calculated.", "The remaining notes are on the crystal's structure and ground state.", "A real form can lie above another if it is made at high pressure or temperature. DFT can also misrank two forms, as r²SCAN puts rutile above anatase, and hcp Co above bcc."], "caution": "Some of these results are doubtful; see the notes after them.", "values": {"net_doping_per_cm3": [1e+18, 1e+19, 1e+20, 1e+21], "seebeck_coefficient_microvolt_per_K": {"300 K": [-17, -16, -16, -3], "600 K": [-15, -15, -16, -13], "900 K": [-4, -4, -7, -18]}, "seebeck_coefficient_with_scattering_by_density_of_states_microvolt_per_K": {"300 K": [-13, -13, -12, -4], "600 K": [-11, -11, -12, -3], "900 K": [2, 1, 0, 0]}, "seebeck_coefficient_by_axis_microvolt_per_K": {"a": {"300 K": [-6, -6, -5, 8], "600 K": [2, 2, 2, -4], "900 K": [16, 16, 13, -10]}, "c": {"300 K": [-26, -26, -25, -8], "600 K": [-30, -30, -31, -19], "900 K": [-21, -21, -23, -23]}}, "conductivity_over_relaxation_time_1e18_per_ohm_m_s": {"300 K": [52, 52, 54, 62], "600 K": [53, 53, 54, 62], "900 K": [55, 55, 56, 62]}, "conductivity_over_relaxation_time_by_axis_1e18_per_ohm_m_s": {"a": {"300 K": [37, 37, 37, 33], "600 K": [36, 36, 37, 35], "900 K": [38, 38, 38, 38]}, "c": {"300 K": [82, 82, 86, 120], "600 K": [85, 85, 88, 120], "900 K": [90, 90, 92, 110]}}, "undoped_seebeck_coefficient_microvolt_per_K": {"300 K": -17, "600 K": -15, "900 K": -4}, "undoped_seebeck_coefficient_with_scattering_by_density_of_states_microvolt_per_K": {"300 K": -14, "600 K": -11, "900 K": 2}, "undoped_seebeck_coefficient_by_axis_microvolt_per_K": {"a": {"300 K": -6, "600 K": 2, "900 K": 16}, "c": {"300 K": -26, "600 K": -30, "900 K": -21}}, "undoped_conductivity_over_relaxation_time_1e18_per_ohm_m_s": {"300 K": 52, "600 K": 53, "900 K": 55}, "undoped_conductivity_over_relaxation_time_by_axis_1e18_per_ohm_m_s": {"a": {"300 K": 37, "600 K": 36, "900 K": 38}, "c": {"300 K": 82, "600 K": 85, "900 K": 90}}, "undoped_carriers_of_each_sign_per_cm3": {"300 K": 3.9e+20, "600 K": 4.5e+20, "900 K": 5.2e+20}, "fermi_level_above_the_conduction_band_bottom_eV": {"300 K": [0.14, 0.14, 0.16, 0.29], "600 K": [0.14, 0.14, 0.16, 0.29], "900 K": [0.14, 0.14, 0.15, 0.28]}, "conductivity_mass_in_electron_masses": {"300 K": [0.37, 0.38, 0.39, 0.64], "600 K": [0.44, 0.44, 0.46, 0.66], "900 K": [0.52, 0.52, 0.53, 0.71]}, "seebeck_mass_in_electron_masses": {"300 K": [0.91, 0.91, 0.87, 0.47], "600 K": [0.85, 0.85, 0.83, 0.67], "900 K": [0.83, 0.83, 0.82, 0.73]}, "highest_power_factor_over_relaxation_time_1e10_W_per_m_K2_s": {"300 K": 1.4, "600 K": 1.5, "900 K": 2.0}, "doping_at_that_power_factor_per_cm3": {"300 K": 1e+17, "600 K": 3e+20, "900 K": 1e+21}, "seebeck_coefficient_at_that_power_factor_microvolt_per_K": {"300 K": -17, "600 K": -17, "900 K": -18}, "overlap_of_these_bands_eV": 0.6}, "structure": {"cell": {"a": 7.154, "c": 4.326}, "sites": [["Sc", "3f", 0.4314, 0, 0], ["Ag", "3g", 0.7523, 0, 0.5], ["Sn", "1a", 0, 0, 0], ["Sn", "2d", "1/3", "2/3", 0.5]], "relaxed_in": "r²SCAN", "starting_structure": "a measured one from the Crystallography Open Database"}, "ground_state": {"method": "r²SCAN", "program": "dft", "energy_above_hull_meV_per_atom": 8, "magnetic_order": "none"}, "notes_on_the_results": {"notes": ["The bands are r²SCAN's, corrected by a fit to HSE06's own levels at 39 k-points. Near the edges the fit misses a point that is left out of it by about 5 meV, on average.", "The bands have an overlap of 0.60 eV, against an overlap of 0.50 eV in r²SCAN with spin–orbit coupling. A narrow gap or an overlap can change much with the method, and these results with it. HSE06 was made self-consistent on a thin k-mesh, which can widen a narrow gap by about 0.05 eV.", "Within 0.3 eV of their bottom, the conduction bands have minima at a point near k = (0.22, 0.17, 0) (6 valleys). Here k is in the reciprocal axes of the conventional cell. Valleys with a barrier of under 15 meV between them count as one.", "If the real crystal has a gap, even HSE06 may leave it too narrow or closed, since the structure was relaxed without one, which can move the bonds that set it.", "The undoped crystal's own electrons and holes change the coefficient by 10 μV/K or more up to 10²¹ per cm³ at 300 K, up to 10²¹ at 600 K and up to 10²¹ at 900 K, and the second set's often at heavier doping and lower temperature too. Those values hang on the overlap, and on giving electrons and holes the same relaxation time.", "The undoped values hang on the overlap, and the coefficient above all on the assumption that electrons and holes have the same relaxation time. At 900 K the two sets disagree even in its sign, so the bands alone don't settle it.", "The highest power factor is sought among the dopings of 10¹⁷ to 10²¹ per cm³ that give the coefficient the carriers' own sign, and leave the Fermi level within 0.5 eV of the overlap. At 300 and 900 K it is still rising at one of those limits. At 300, 600 and 900 K its coefficient is under 100 μV/K in size, so the carriers' own conduction of heat would leave a poor thermoelectric.", "The remaining notes are on the crystal's structure and ground state.", "The crystal's relaxation began in space group Ima2 with 18 atoms in the primitive cell, and ended within 0.03 Å of the higher symmetry of space group P-62m.", "The crystal lies 8 meV per atom above another structure of this formula, one built by analogy with a form of LuAgSn, in space group P6_3mc."]}, "run_times": {"this_property": ["r²SCAN+SOC single point with band energies, 10 runs (9 atoms, 360 k-points): from 33 s (bands at 9 k-points) to 66 s (bands at 99 k-points) on 16 vCPUs (Intel Xeon), summing to 8.0 min.", "Gaussian-process model of a hybrid's correction to the bands, 3 runs: 2 to 3 s each on 4 vCPUs (AMD EPYC), summing to 8 s.", "HSE06+SOC single point with band energies, 3 runs (9 atoms, 36 k-points, light settings): from 4.1 min (bands at 9 k-points) to 7.4 min (bands at 12 k-points) on 16 vCPUs (Intel Xeon), summing to 16 min.", "BoltzTraP2, band interpolation and Boltzmann transport (9 atoms, 26 bands, 494 irreducible k-points): 24 s on 4 vCPUs (AMD EPYC).", "BoltzTraP2, band interpolation and search for valleys (9 atoms, 26 bands, 494 irreducible k-points): 16 s on 4 vCPUs (AMD EPYC).", "Together these used 6.5 vCPU-hours."]}}